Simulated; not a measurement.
{"material": "P6₃/mmc Zn(0001) on Fm-3m Pb(111)", "family": "joints between two conductors", "design": {"substrate": "Pb", "film": "Zn", "fit": 1}, "method": "One abrupt interface between two stoichiometric slabs in vacuum, at 0 K, with the film strained to the substrate. Indices are on the axes of each space group's standard setting. Each crystal was relaxed beforehand in r²SCAN+rVV10 in VASP. The learned potential PET-MAD ranked its faces and endings, and with D3 chose the arrangement, and but for magnetic metals and some other magnets set the film's thinning and inner displacements and each slab's far face, which DFT holds as they are. r²SCAN+rVV10 in our DFT code (PAW, 480 eV, dipole correction) relaxed up to 6 Å on each side of the interface, and the same atoms of each slab alone, for up to three pairs of endings. The values are those of the pair with the highest work of separation less the cost of its two cuts, which is the potential's less what the bare slabs gain in DFT.", "check_against_measurements": {"summary": "The works were compared with published values for 30 pairs. The 6 pairs of solid elements, whose values rest on estimated surface energies, were 0.27 J/m² off (root mean square), but the 24 of a metal on a carbide, nitride or boride, mostly measured as liquid drops and then raised by 28% (the median by which the solid metals' calculated surface energies exceed their liquids' measured surface tensions), were 1.3 J/m² too high on average, and their differences hardly beat predicting none (1.15 against 1.26 J/m²). The work functions of 41 faces, nearly all of elements, were 0.31 eV off, and 0.11 eV too low on average. Works between other compounds, and the distance, are unchecked. About a fifth of the library was added after this comparison: most of its magnets, ordered alloys and semimetals, every crystal of over 24 atoms, and those with Pr, Nd or a noble gas.", "properties": {"work of separation": {"bar": "missed, with an error in a change of 1.18 J/m², against a bar of 0.45 and 1.44 for predicting no change", "least_change_taken_as_resolved": "1.45 J/m²"}, "contact potential": {"bar": "missed, with an error in a change of 0.41 eV, against a bar of 0.30 and 0.82 for predicting no change", "least_change_taken_as_resolved": "0.45 eV"}}}, "warnings": ["Nothing tests how far the two crystals would react in time, or whether this interface could be grown. Other faces, endings or oxygen contents can give very different values."], "substrate": {"formula": "Pb", "space_group": "Fm-3m", "lattice_lengths_A": [4.963, 4.963, 4.963], "face": "(111)", "cells_in_the_ending": 1, "outer_planes_before_relaxing": "Pb, Pb at 2.9 Å", "bare_work_function_eV": 3.67}, "film": {"formula": "Zn", "space_group": "P6_3/mmc", "lattice_lengths_A": [2.628, 2.628, 4.727], "face": "(0001)", "cells_in_the_ending": 1, "outer_planes_before_relaxing": "Zn, Zn at 2.4 Å", "note": "The lattice lengths are the unstrained crystal's, and the bare levels the strained film's.", "bare_work_function_eV": 4.35}, "fit": "7 cells of Zn(0001) on 4 of Pb(111), with [1-540] along [10-1], in 42.7 Å² and 55 atoms; the film is strained by +0.9% and +0.9% in the plane and −2.4% along its normal", "values": {"work_of_separation_J_per_m2": 0.92, "shortest_distance_across_A": 3.0, "contact_potential_eV": 0.68}, "standard_errors": {}, "definitions": {"work_of_separation_J_per_m2": "The energy to part the interface into two relaxed slabs, with the film still strained.", "shortest_distance_across_A": "The shortest distance between an atom of the substrate and one of the film.", "contact_potential_eV": "The film's work function less the substrate's, on the bare faces that join."}, "search": ["the learned potential PET-MAD, with D3's dispersion, relaxed 32 placings, and has a work of separation of 1.07 J/m² for this one", "Zn ends, before relaxing and in one cell of its face, in Zn, Zn at 2.4 Å"], "other_endings": [], "bonding": "shortest distance across 3.00 Å (Zn–Pb, the film's atom first); contacts within 1.17 times their covalent radii and 0.7 Å of both atoms' shortest: Zn–Pb 11.7 per nm² at 3.00–3.13 Å", "structure": {"cell_A": [[7.018, 0.0, 0.0], [-3.509, 6.078, 0.0], [0.0, 0.0, 38.4]], "symbols": "Pb Pb Pb Pb Pb Pb Pb Pb Pb Pb Pb Pb Pb Pb Pb Pb Pb Pb Pb Pb Zn Zn Zn Zn Zn Zn Zn Zn Zn Zn Zn Zn Zn Zn Zn Zn Zn Zn Zn Zn Zn Zn Zn Zn Zn Zn Zn Zn Zn Zn Zn Zn Zn Zn Zn", "substrate_atoms": 20, "positions_from_the_learned_potential_A": [[0.01, 2.03, 7.52], [0.0, 0.0, 10.28], [1.75, 1.01, 13.2], [-0.0, 2.02, 16.05], [3.37, 6.02, 18.96], [-1.74, 5.07, 7.52], [-1.75, 3.04, 10.28], [0.0, 4.05, 13.2], [-1.76, 5.07, 16.03], [-1.71, 3.16, 18.97], [3.52, 2.03, 7.52], [3.51, 0.0, 10.28], [5.26, 1.01, 13.2], [3.52, 2.01, 16.03], [0.0, 6.05, 19.02], [1.77, 5.07, 7.52], [1.76, 3.04, 10.28], [3.51, 4.05, 13.2], [1.74, 5.04, 16.03], [1.87, 2.91, 18.97], [0.99, 3.13, 30.88], [1.49, 1.68, 28.53], [0.99, 3.13, 26.27], [1.5, 1.68, 24.03], [0.98, 3.14, 21.8], [-1.02, 4.87, 30.88], [-0.51, 3.42, 28.53], [-1.01, 4.87, 26.27], [-0.52, 3.43, 24.03], [-1.02, 4.87, 21.7], [5.5, 2.26, 30.88], [6.0, 0.82, 28.53], [5.5, 2.26, 26.27], [6.0, 0.81, 24.03], [5.5, 2.26, 21.79], [0.49, 0.53, 30.88], [-2.52, 5.16, 28.53], [0.49, 0.53, 26.27], [-2.52, 5.15, 24.0], [0.49, 0.54, 21.8], [3.5, 4.0, 30.88], [4.0, 2.55, 28.53], [3.5, 4.0, 26.27], [3.99, 2.56, 24.0], [3.5, 4.01, 21.62], [2.99, 1.4, 30.88], [-0.01, 6.02, 28.53], [3.0, 1.39, 26.27], [-0.01, 6.02, 24.03], [2.99, 1.41, 21.71], [1.49, 5.74, 30.88], [1.99, 4.29, 28.53], [1.49, 5.74, 26.27], [2.0, 4.3, 24.01], [1.5, 5.74, 21.71]], "relaxed_positions_A": [[0.01, 2.03, 7.52], [0.0, 0.0, 10.28], [1.75, 1.01, 13.2], [0.02, 2.02, 16.03], [3.23, 6.01, 18.89], [-1.74, 5.07, 7.52], [-1.75, 3.04, 10.28], [0.0, 4.05, 13.2], [-1.74, 5.03, 15.99], [-1.73, 3.24, 18.9], [3.52, 2.03, 7.52], [3.51, 0.0, 10.28], [5.26, 1.01, 13.2], [3.52, 1.98, 16.0], [-0.05, 6.09, 18.96], [1.77, 5.07, 7.52], [1.76, 3.04, 10.28], [3.51, 4.05, 13.2], [1.73, 5.07, 15.99], [1.84, 2.88, 18.9], [0.99, 3.15, 30.88], [1.49, 1.7, 28.53], [0.99, 3.14, 26.27], [1.5, 1.69, 24.02], [0.97, 3.15, 21.75], [-1.02, 4.88, 30.88], [-0.51, 3.43, 28.53], [-1.01, 4.88, 26.27], [-0.51, 3.44, 24.02], [-1.02, 4.87, 21.69], [5.5, 2.28, 30.88], [6.0, 0.83, 28.53], [5.5, 2.28, 26.27], [6.0, 0.82, 24.02], [5.5, 2.26, 21.75], [0.49, 0.54, 30.88], [-2.52, 5.17, 28.53], [0.49, 0.54, 26.27], [-2.52, 5.16, 23.99], [0.5, 0.55, 21.74], [3.5, 4.01, 30.88], [4.0, 2.56, 28.53], [3.5, 4.01, 26.27], [3.99, 2.57, 23.99], [3.49, 4.01, 21.61], [3.0, 1.41, 30.88], [-0.01, 6.04, 28.53], [3.0, 1.41, 26.27], [-0.01, 6.04, 24.03], [2.99, 1.42, 21.7], [1.49, 5.75, 30.88], [1.99, 4.3, 28.53], [1.49, 5.75, 26.27], [2.0, 4.3, 24.0], [1.5, 5.75, 21.69]], "largest_force_eV_per_A": 0.017}, "run_times": ["structure search with the learned potential PET-MAD and D3 (55 atoms): 50 s on 16 vCPUs (Intel Xeon).", "r²SCAN+rVV10 relaxation of a slab in our DFT code, 3 runs (20 to 55 atoms): 52 to 164 s each on 16 vCPUs (Intel Xeon).", "r²SCAN+rVV10 single point of a slab in our DFT code, 3 runs (20 to 55 atoms): 37 to 242 s each on 16 vCPUs (AMD EPYC, Intel Xeon)."]}